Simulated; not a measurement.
{"formula": "ZnInGaO4", "space_group": "R3m", "property": "point defect", "of": {"defect": "Ba on In's site"}, "method": {"name": "HSE06 supercell at one k-point, with the atoms relaxed from where r²SCAN left them after a search in PBEsol, and corrected for its size, with r²SCAN's changes of energy in a larger supercell of 175 atoms", "program": "VASP 6.6.1, with our DFT code for the band gap and the permittivities, and pydefect 0.10.1 for the correction", "known_error": "Only two deep acceptors' levels were checked, which were 0.06 and 0.13 eV deeper than measured; it binds localised holes less deeply than our study in r²SCAN, by up to 2 eV in the widest gaps; those tests had no larger supercell and no relaxation in the hybrid. This method failed a later check on impurities of many sorts, though it would have passed without the cases in Ge. It missed 11 of 52 measured levels, and we allowed at most a fifth. With each missed one put at a band edge, it was off by 17% of the gap on average, and a guess of mid-gap by 24%. That leaves out 54 more, which it hadn't settled or hadn't been run for. Of the 33 in hosts other than Ge it missed 2, and was off by 9%, against that guess's 24%."}, "notes": ["Charges from +1 to −1 were calculated, in a supercell of 63 atoms whose images lie 9.9 Å apart. There, at one mean-value k-point, away from Γ, VASP relaxed 16 defect structures with PBEsol, and then, with r²SCAN, the best at each charge that the defect held. A relaxation stops, often at its first step in the second functional, once it is predicted to gain under 4 meV more in the first or 8 meV in the second, and that gain is counted. One that runs out of steps may have up to 50 meV left. The size correction (after Kumagai and Oba) uses a static permittivity of 9.4 to 13.0 by axis.", "Only the nearest neighbours are listed, so longer bonds may be left out.", "The remaining notes are on the crystal's structure and ground state.", "The gap of an oxide of Zn, Cd, In or tetravalent Sn in r²SCAN is often half the real one."], "caution": "Some of these results are doubtful; see the notes after them.", "values": {"host_band_gap_eV": 3.03, "stable_charges": [0, -1], "further_charges_may_be_stable": true, "transition_levels": [{"charges": "0/-1", "above_valence_band_eV": 0.53, "below_conduction_band_eV": 2.5}], "capture_of_a_carrier": {"charge_before": 0, "captures": "electron", "zero_phonon_line_eV": 2.5, "relaxation_energy_eV": 0.84, "mean_phonon_energy_meV": 45, "huang_rhys_factor": 18.9, "classical_barrier_to_nonradiative_capture_eV": 0.81, "emission_peak_if_radiative_eV": 1.65, "emission_width_at_300_K_eV": 0.55}}, "structure": {"cell": {"a": 3.311, "c": 25.764}, "sites": [["Zn", "3a", 0, 0, 0], ["In", "3a", 0, 0, 0.2157], ["Ga", "3a", 0, 0, 0.4316], ["O", "3a", 0, 0, 0.0977], ["O", "3a", 0, 0, 0.3553], ["O", "3a", 0, 0, 0.5074], ["O", "3a", 0, 0, 0.9235]], "relaxed_in": "r²SCAN", "starting_structure": "a calculated one from the Materials Project"}, "ground_state": {"method": "r²SCAN", "program": "our DFT code", "energy_above_hull_meV_per_atom": 22, "magnetic_order": "none"}, "notes_on_the_results": {"notes": ["VASP then relaxed the perfect cell and four of the defect's structures in HSE06, on the same lattice. The perfect cell's atoms moved by up to 0.02 Å, which gained 0.02 eV, and the defect's structures were given the same moves beforehand. The valence-band top is the perfect cell's highest level, moved by r²SCAN's step from its k-point to the true top. The gap of 3.03 eV is HSE06's by our DFT code on r²SCAN's structure, plus the 0.02 eV by which relaxing widened it at the cell's k-point.", "With r²SCAN, VASP also relaxed the states that are stable or nearly so in a larger supercell, of 175 atoms whose images lie 12.8 Å apart, and corrected them likewise. That changed their energies by −0.06 eV at 0 and −0.22 eV at −1. HSE06 wasn't run in that cell, and its energies at those charges are given the same changes. A still larger cell might move a level by up to as much again, either way.", "As the Fermi level rises through the gap, the defect's charge goes from 0 to −1. (0/−1) lies 0.53 eV above the valence-band top and 2.50 eV below the conduction-band bottom. No positive state was found to be stable in the gap (but no starting structure put a second hole into the first one's distortion).", "Counting from the valence-band top, the study from r²SCAN's energies, in HSE06's gap of 3.01 eV on r²SCAN's structure, has (0/−1) at 0.73 eV. That study's energy at a charge of 0 isn't plain r²SCAN's, whose self-interaction tends to spread a carrier. The trapped hole's energy is taken from its orbital, as calculated in the same structure without that carrier.", "At a charge of −1, it has 6 O at 2.47 to 2.62 Å, where In had 6 O at 2.18 Å, and lies 0.4 Å off the site. At a charge of 0, with one unpaired electron and 68% of the atoms' spin on one O, it has 6 O at 2.43 to 2.59 Å, where In had 6 O at 2.18 Å, and lies 0.4 Å off the site.", "At a charge of +1 it can rearrange, but the best such structure that was found misses being stable by 0.63 eV where it comes nearest: it has 7 O at 2.41 to 2.74 Å, where In had 6 O at 2.18 Å, and lies 0.8 Å off the site, and 2 O atoms have moved 1.0 Å off their sites, and two O have formed a bond of 1.48 Å.", "The defect's own relaxation in HSE06 gained 0.06 eV at +1, 0.18 eV at 0 and 0.04 eV at −1. With self-interaction taken out, the study in r²SCAN traps a hole 0.73 eV from the valence-band top, at a charge of 0. Methods can differ by half an eV or more on such a carrier, even on one structure.", "At a charge of 0 the defect can capture an electron from the conduction-band bottom, which frees 2.50 eV. The atoms then move, by 2.6 amu^½ Å in mass-weighted distance, and give 0.84 eV to phonons, so the emission peaks at 1.65 eV. Of that relaxation, 0.30 eV is the correction for the cell's size, mostly for the ions' polarisation beyond it. The motion and its forces are only those within the cell. By the forces that set off that motion, the phonons' mean energy is 45 meV, and so the Huang–Rhys factor is 19. That makes the band 0.46 eV wide at half its height in the cold, and 0.55 eV at 300 K. The two states' parabolas cross 0.81 eV up, which is the classical barrier to capture without light. Any error in HSE06's gap passes into these energies. Stiff modes rule the phonons' mean energy, so the Huang–Rhys factor is a lower bound. In our one test, HSE06 put the emission of C in GaN 0.6 eV too low.", "HSE06 often makes so wide a gap too narrow, by a few tenths of an eV or, in the widest, by over 2 eV, so levels may lie further from one edge or both than is given, and one just inside the true gap may be missed.", "The functionals r²SCAN and HSE06 agree that this defect can turn negative (an acceptor level), and that it is stable at a charge of 0 and −1. A level counts here however deep it is, and needn't dope the crystal. Further charges may be stable in each. The one level that can be compared is (0/−1): r²SCAN and HSE06 put it 24% and 17% of the way up their gaps, and differ by 7% of the gap. These results aren't independent: the hybrid starts from r²SCAN's structures and spins and tries no other charge, and r²SCAN takes HSE06's band edges. The defect wasn't calculated in DD-RSH-CAM.", "Across a series of dopants on In's site in this crystal, r²SCAN, HSE06 and DD-RSH-CAM only partly agree on the trend of the levels that all three give as values. Among 10 dopants, 23 pairs of those levels have the same charges and lie at least 5% of the gap apart in some functional, and all three put 18 of these pairs in the same order. That leaves out any level that one of them doesn't settle, on which they may agree less. On whether a dopant can turn positive, negative, both or neither anywhere in the gap, they agree for 10 of the 11 whose stable charges all three give."]}, "run_times": {"this_property": ["Our DFT code, r²SCAN single point (7 atoms, 121 k-points): 4 s on 4 vCPUs (AMD EPYC).", "Our DFT code, HSE06 single point with band energies (7 atoms, 121 k-points, bands at 3 k-points): 31 s on 16 vCPUs (AMD EPYC).", "Our DFT code, r²SCAN single point with band energies (7 atoms, 432 k-points, bands at 4 k-points): 5 s on 4 vCPUs (AMD EPYC).", "Our DFT code, r²SCAN DFPT Γ-point phonons, permittivity and Born charges with their ground state (7 atoms, 256 k-points, further k-points of its own for the field's response): 15 s on 16 vCPUs (AMD EPYC).", "pydefect, finite-size charge corrections, 27 runs: 2 to 5 s each on 4 vCPUs, summing to 75 s.", "Its runs, timed or not, include those on the perfect crystal, and the semilocal search for the defect's structures."]}}